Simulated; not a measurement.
{"formula": "NbPd2Pt5", "space_group": "I4/mmm", "property": "plasma frequency and Fermi velocity", "method": {"name": "r²SCAN", "program": "The DFT code and BoltzTraP2 26.3.1", "known_error": "In our tests on 28 metals, its plasma frequencies missed the measured ones by 13% in the median and were mostly too high, most of all in the magnets Fe and FeSn, at 1.7 and 2.6 times the measured."}, "notes": ["BoltzTraP2 interpolated the bands from 2669 irreducible k-points. The sums over the Fermi surface are at 300 K, without spin–orbit coupling. The plasma frequency is Drude's, unscreened. All electrons are taken to have one mean free path λ, which isn't calculated. Correlations that make electrons heavier are left out."], "structure": {"cell": {"a": 3.971, "c": 15.639}, "sites": [["Nb", "2a", 0, 0, 0], ["Pd", "4e", 0, 0, 0.253], ["Pt", "2b", 0, 0, 0.5], ["Pt", "8g", 0, 0.5, 0.1216]], "relaxed_in": "r²SCAN", "starting_structure": "a calculated one from the Alexandria database"}, "values": {"plasma_frequency_eV": 3.54, "rms_fermi_velocity_1e5_m_per_s": 2.63, "resistivity_times_mean_free_path_1e-16_ohm_m2": 12.9, "lowest_plasma_frequency_eV": 2.65, "highest_plasma_frequency_eV": 3.91, "resistivity_times_mean_free_path_along_best_axis_1e-16_ohm_m2": 11.1, "resistivity_times_mean_free_path_along_worst_axis_1e-16_ohm_m2": 19.2}, "ground_state": {"method": "r²SCAN", "program": "dft", "energy_above_hull_meV_per_atom": 1, "magnetic_order": "none"}, "notes_on_the_results": {"notes": ["The plasma frequency is 3.91 eV in the ab plane and 2.65 along c, with a root mean square of 3.54. On their own k-mesh, these sums have 1.07 states per eV and atom at the Fermi level.", "The resistivity times λ is 11.1 × 10⁻¹⁶ Ω m² in the ab plane and 19.2 along c, with a harmonic mean of 12.9."]}, "run_times": {"this_property": ["r²SCAN single point with band energies, 2 runs (8 atoms, 400 k-points): 13 s (bands at 65 k-points) and 21 s (bands at 161 k-points) on 4 vCPUs (AMD EPYC).", "r²SCAN single point with band energies, 9 runs (8 atoms, 400 k-points): from 12 s (bands at 890 k-points) to 20 s (bands at 889 k-points) on 16 vCPUs (AMD EPYC), summing to 2.2 min.", "BoltzTraP2, band interpolation and Boltzmann transport, 5 runs (8 atoms, 9 bands): from 4 s (65 irreducible k-points) to 61 s (2,669 irreducible k-points) on 4 vCPUs (AMD EPYC), summing to 88 s.", "Together these used 43 vCPU-minutes."]}}